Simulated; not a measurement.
{"formula": "C10H18O6Zn", "space_group": "P2_1/c", "property": "spin–orbit splittings at the band edges", "method": {"name": "r²SCAN with spin–orbit coupling", "program": "dft", "known_error": "In our tests on 11 semiconductors with no atom heavier than tellurium, r²SCAN's split-off energies were typically 5% under the measured ones (in Carrier and Wei, arXiv:cond-mat/0403409), while its gaps are usually too narrow, and its spin splittings have had only one test against measurement (Sakano et al., arXiv:1205.3005)."}, "notes": ["The bands, and so the gap, were made self-consistent with spin–orbit coupling, with no atom moved.", "The crystal has an inversion, which with time reversal keeps every level twofold, so no band's spins are split.", "Coordinates of k are in the reciprocal axes of the conventional cell.", "The remaining notes are on the crystal's structure and ground state.", "In a crystal of molecules, the gap in r²SCAN+rVV10 was typically 35 to 45% narrower than by G₀W₀ in our tests."], "structure": {"cell": {"a": 10.657, "b": 5.273, "c": 10.959, "beta": 105.7}, "sites": [["Zn", "2a", 0, 0, 0], ["H", "4e", 0.0664, 0.2147, 0.7304], ["H", "4e", 0.0899, 0.0388, 0.6235], ["H", "4e", 0.2572, 0.555, 0.8963], ["H", "4e", 0.2904, 0.1649, 0.2896], ["H", "4e", 0.3422, 0.6472, 0.2879], ["H", "4e", 0.3577, 0.0369, 0.6593], ["H", "4e", 0.4093, 0.1105, 0.4368], ["H", "4e", 0.4196, 0.0468, 0.0689], ["H", "4e", 0.4661, 0.7215, 0.212], ["C", "4e", 0.2393, 0.1728, 0.9474], ["C", "4e", 0.2689, 0.6791, 0.6067], ["C", "4e", 0.3053, 0.1259, 0.3904], ["C", "4e", 0.3152, 0.0169, 0.0434], ["C", "4e", 0.3662, 0.6562, 0.1972], ["O", "4e", 0.0643, 0.2106, 0.6408], ["O", "4e", 0.1164, 0.1576, 0.9021], ["O", "4e", 0.1498, 0.7321, 0.5927]], "relaxed_in": "r²SCAN+rVV10", "starting_structure": "a measured one from the Crystallography Open Database"}, "values": {"r²SCAN_gap_without_the_coupling_eV": 3.2, "r²SCAN_gap_with_the_coupling_eV": 3.2, "valence_top_at": "Γ", "conduction_bottom_at": "zone-boundary point k = (0.5, 0, 0)", "valence_spin_splitting_meV": 0, "valence_spin_splitting_coefficient_α_eV_Å": 0, "conduction_spin_splitting_meV": 0, "conduction_spin_splitting_coefficient_α_eV_Å": 0}, "ground_state": {"method": "r²SCAN+rVV10", "program": "dft", "energy_above_hull_meV_per_atom": 114, "magnetic_order": "none"}, "notes_on_the_results": {"notes": ["Without the coupling, neither edge is a threefold level that lies clear of the other bands, so no split-off energy is given."]}, "run_times": {"this_property": ["r²SCAN single point, 2 runs (70 atoms): 14 s (24 k-points) and 24 s (72 k-points) on 16 vCPUs (Intel Xeon).", "r²SCAN single point with band energies, 2 runs (70 atoms, 24 k-points): 15 s (bands at 47 k-points) and 25 s (bands at 17 k-points) on 16 vCPUs.", "r²SCAN+SOC single point with band energies (70 atoms, 24 k-points, with a search for the band edges over many further k-points): 49 s on 16 vCPUs (Intel Xeon).", "Together these used 34 vCPU-minutes."]}}